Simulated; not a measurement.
{"material": "Fm-3m TiC(100) on Fm-3m Cu(111)", "family": "joints between two conductors", "design": {"substrate": "Cu", "film": "TiC", "fit": 1}, "method": "One abrupt interface between two stoichiometric slabs in vacuum, at 0 K, with the film strained to the substrate. Indices are on the axes of each space group's standard setting. Each crystal was relaxed beforehand in r²SCAN+rVV10 in VASP. The learned potential PET-MAD ranked its faces and endings, and with D3 chose the arrangement, and but for magnetic metals and some other magnets set the film's thinning and inner displacements and each slab's far face, which DFT holds as they are. r²SCAN+rVV10 in our DFT code (PAW, 480 eV, dipole correction) relaxed up to 6 Å on each side of the interface, and the same atoms of each slab alone, for up to three pairs of endings. The values are those of the pair with the highest work of separation less the cost of its two cuts, which is the potential's less what the bare slabs gain in DFT.", "check_against_measurements": {"summary": "The works were compared with published values for 30 pairs. The 6 pairs of solid elements, whose values rest on estimated surface energies, were 0.27 J/m² off (root mean square), but the 24 of a metal on a carbide, nitride or boride, mostly measured as liquid drops and then raised by 28% (the median by which the solid metals' calculated surface energies exceed their liquids' measured surface tensions), were 1.3 J/m² too high on average, and their differences hardly beat predicting none (1.15 against 1.26 J/m²). The work functions of 41 faces, nearly all of elements, were 0.31 eV off, and 0.11 eV too low on average. Works between other compounds, and the distance, are unchecked. About a fifth of the library was added after this comparison: most of its magnets, ordered alloys and semimetals, every crystal of over 24 atoms, and those with Pr, Nd or a noble gas.", "properties": {"work of separation": {"bar": "missed, with an error in a change of 1.18 J/m², against a bar of 0.45 and 1.44 for predicting no change", "least_change_taken_as_resolved": "1.45 J/m²"}, "contact potential": {"bar": "missed, with an error in a change of 0.41 eV, against a bar of 0.30 and 0.82 for predicting no change", "least_change_taken_as_resolved": "0.45 eV"}}}, "warnings": ["Nothing tests how far the two crystals would react in time, or whether this interface could be grown. Other faces, endings or oxygen contents can give very different values."], "substrate": {"formula": "Cu", "space_group": "Fm-3m", "lattice_lengths_A": [3.569, 3.569, 3.569], "face": "(111)", "cells_in_the_ending": 1, "outer_planes_before_relaxing": "Cu, Cu at 2.1 Å", "bare_work_function_eV": 4.97}, "film": {"formula": "TiC", "space_group": "Fm-3m", "lattice_lengths_A": [4.326, 4.326, 4.326], "face": "(100)", "cells_in_the_ending": 1, "outer_planes_before_relaxing": "TiC, TiC at 2.2 Å", "on_the_relaxed_bare_face": "each element's outermost atom lies at a depth of 0.0 Å for C and 0.1 Å for Ti", "note": "The lattice lengths are the unstrained crystal's, and the bare levels the strained film's.", "bare_work_function_eV": 4.63}, "fit": "3 cells of TiC(100) on 5 of Cu(111), with [001] along [1-21], in 27.6 Å² and 66 atoms; the film is strained by +1.1% and −2.8% in the plane and +0.7% along its normal", "values": {"work_of_separation_J_per_m2": 2.46, "shortest_distance_across_A": 2.13, "contact_potential_eV": -0.34}, "standard_errors": {}, "definitions": {"work_of_separation_J_per_m2": "The energy to part the interface into two relaxed slabs, with the film still strained.", "shortest_distance_across_A": "The shortest distance between an atom of the substrate and one of the film.", "contact_potential_eV": "The film's work function less the substrate's, on the bare faces that join."}, "search": ["the learned potential PET-MAD, with D3's dispersion, relaxed 32 placings, and has a work of separation of 3.05 J/m² for this one", "TiC ends, before relaxing and in one cell of its face, in TiC, TiC at 2.2 Å"], "other_endings": [], "bonding": "shortest distance across 2.13 Å (C–Cu, the film's atom first); contacts within 1.17 times their covalent radii and 0.7 Å of both atoms' shortest: C–Cu 18.1 per nm² at 2.13–2.32 Å, Ti–Cu 29.0 per nm² at 2.55–2.91 Å", "structure": {"cell_A": [[0.0, 4.372, 0.0], [-6.31, -2.186, 0.0], [0.0, 0.0, 38.4]], "symbols": "Cu Cu Cu Cu Cu Cu Cu Cu Cu Cu Cu Cu Cu Cu Cu Cu Cu Cu Cu Cu Cu Cu Cu Cu Cu Cu Cu Cu Cu Cu Ti C Ti C Ti C Ti C Ti C Ti C Ti C Ti C Ti C Ti C Ti C Ti C Ti C Ti C Ti C Ti C Ti C Ti C", "substrate_atoms": 30, "positions_from_the_learned_potential_A": [[-3.79, 0.72, 7.65], [-5.05, 1.45, 9.68], [-5.04, 0.0, 11.71], [-3.78, 0.73, 13.76], [-5.05, 1.49, 15.75], [-5.07, 0.14, 17.8], [-1.26, 0.72, 7.65], [-2.52, 1.45, 9.68], [-2.52, 0.0, 11.71], [-1.26, 0.73, 13.76], [-2.52, 1.43, 15.82], [-2.52, -0.18, 17.83], [-2.52, 2.91, 7.65], [-3.79, -0.73, 9.68], [-3.78, 2.19, 11.71], [-2.52, 2.91, 13.77], [-3.8, -0.74, 15.81], [-3.76, 2.1, 17.85], [-5.05, -1.46, 7.65], [-0.0, 1.45, 9.68], [-6.3, -2.18, 11.71], [-5.04, -1.44, 13.73], [-6.3, -0.69, 15.74], [-6.26, -2.04, 17.78], [-6.31, 0.72, 7.65], [-1.26, 3.64, 9.68], [-1.26, 2.19, 11.71], [-6.31, 0.74, 13.73], [-1.24, 3.64, 15.8], [-1.25, 2.13, 17.85], [-4.56, 1.14, 30.64], [-4.56, -1.04, 30.75], [-4.56, -1.04, 28.54], [-4.56, 1.14, 28.56], [-4.56, 1.14, 26.39], [-4.56, -1.04, 26.4], [-4.55, -1.04, 24.23], [-4.56, 1.14, 24.21], [-4.56, 1.14, 22.09], [-4.56, -1.04, 22.04], [-4.56, -1.05, 20.0], [-4.55, 1.14, 19.74], [-2.45, 3.33, 30.64], [-2.45, 1.14, 30.75], [-2.45, 1.14, 28.54], [-2.45, 3.33, 28.56], [-2.45, 3.33, 26.39], [-2.45, 1.14, 26.4], [-2.45, 1.14, 24.23], [-2.45, 3.33, 24.21], [-2.45, 3.33, 22.08], [-2.45, 1.15, 22.05], [-2.45, 1.15, 20.02], [-2.45, 3.33, 19.78], [-0.35, 1.14, 30.64], [-0.35, 3.33, 30.75], [-0.35, 3.33, 28.54], [-0.35, 1.14, 28.56], [-0.35, 1.14, 26.39], [-0.35, 3.33, 26.4], [-0.35, 3.33, 24.23], [-0.35, 1.14, 24.21], [-0.35, 1.14, 22.09], [-0.35, 3.33, 22.04], [-0.35, 3.32, 20.0], [-0.36, 1.15, 19.73]], "relaxed_positions_A": [[-3.79, 0.72, 7.65], [-5.05, 1.45, 9.68], [-5.04, 0.0, 11.71], [-3.78, 0.72, 13.78], [-5.05, 1.48, 15.77], [-5.08, 0.13, 17.83], [-1.26, 0.72, 7.65], [-2.52, 1.45, 9.68], [-2.52, 0.0, 11.71], [-1.27, 0.72, 13.78], [-2.51, 1.41, 15.86], [-2.51, -0.21, 17.9], [-2.52, 2.91, 7.65], [-3.79, -0.73, 9.68], [-3.78, 2.19, 11.71], [-2.52, 2.91, 13.8], [-3.79, -0.76, 15.85], [-3.76, 2.08, 17.88], [-5.05, -1.46, 7.65], [-0.0, 1.45, 9.68], [-6.3, -2.18, 11.71], [-5.04, -1.45, 13.74], [-6.29, -0.7, 15.76], [-6.26, -2.04, 17.82], [-6.31, 0.72, 7.65], [-1.26, 3.64, 9.68], [-1.26, 2.19, 11.71], [-6.31, 0.73, 13.74], [-1.24, 3.63, 15.83], [-1.25, 2.11, 17.86], [-4.56, 1.15, 30.71], [-4.56, -1.03, 30.82], [-4.56, -1.03, 28.61], [-4.56, 1.15, 28.63], [-4.56, 1.15, 26.46], [-4.56, -1.03, 26.47], [-4.56, -1.03, 24.31], [-4.56, 1.15, 24.28], [-4.56, 1.15, 22.17], [-4.56, -1.03, 22.11], [-4.56, -1.04, 20.05], [-4.55, 1.16, 19.8], [-2.46, 3.34, 30.71], [-2.46, 1.15, 30.82], [-2.46, 1.15, 28.61], [-2.46, 3.34, 28.63], [-2.46, 3.34, 26.46], [-2.46, 1.15, 26.47], [-2.46, 1.15, 24.31], [-2.46, 3.34, 24.28], [-2.46, 3.34, 22.16], [-2.46, 1.15, 22.12], [-2.46, 1.17, 20.08], [-2.46, 3.34, 19.87], [-0.35, 1.15, 30.71], [-0.35, 3.34, 30.82], [-0.35, 3.34, 28.61], [-0.35, 1.15, 28.63], [-0.35, 1.15, 26.46], [-0.35, 3.34, 26.47], [-0.35, 3.34, 24.31], [-0.35, 1.15, 24.28], [-0.35, 1.15, 22.17], [-0.35, 3.34, 22.11], [-0.36, 3.33, 20.05], [-0.36, 1.16, 19.79]], "largest_force_eV_per_A": 0.013}, "run_times": ["structure search with the learned potential PET-MAD and D3 (66 atoms): 85 s on 16 vCPUs (AMD EPYC).", "r²SCAN+rVV10 relaxation of a slab in our DFT code, 3 runs (30 to 66 atoms): 30 to 150 s each on 16 vCPUs (AMD EPYC, Intel Xeon).", "r²SCAN+rVV10 single point of a slab in our DFT code, 3 runs (30 to 66 atoms): 52 to 110 s each on 16 vCPUs (AMD EPYC, Intel Xeon)."]}